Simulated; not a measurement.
{"formula": "VMo5Al2", "space_group": "P-4m2", "property": "electric field gradients and quadrupole couplings", "method": {"name": "r²SCAN", "program": "dft", "known_error": "In our tests on 74 crystals, 83 quadrupole couplings of various elements lay typically 10% from the measured ones, and within 25% four times in five, though small ones can be far off."}, "notes": ["The gradients are for atoms at rest. Vzz is the tensor's principal value of largest size. A coupling is the size of eQVzz/h, for the isotope's tabulated quadrupole moment Q (Stone, IAEA, INDC(NDS)-0833, 2021). A site's number counts its element's sites in the structure's order."], "caution": "Some of these results are doubtful; see the notes after them.", "values": {"sites": {"V": {"Vzz_1e21_V_per_m2": 2.45, "asymmetry": 0.0, "isotope": "51V", "quadrupole_coupling_size_MHz": 3.08, "highest_NQR_line_MHz": 0.661}, "Mo1": {"Vzz_1e21_V_per_m2": 14.4, "asymmetry": 0.0, "isotope": "95Mo", "quadrupole_coupling_size_MHz": 7.67, "highest_NQR_line_MHz": 2.3}, "Mo2": {"Vzz_1e21_V_per_m2": 11.6, "asymmetry": 0.1, "isotope": "95Mo", "quadrupole_coupling_size_MHz": 6.18, "highest_NQR_line_MHz": 1.85}, "Al": {"Vzz_1e21_V_per_m2": 0.29, "asymmetry": 0.81, "Vzz_axis": "at right angles to c", "isotope": "27Al", "quadrupole_coupling_size_MHz": 1.01, "highest_NQR_line_MHz": 0.276}}}, "structure": {"cell": {"a": 4.939, "c": 4.878}, "sites": [["V", "1a", 0, 0, 0], ["Mo", "1d", 0, 0, 0.5], ["Mo", "4k", 0.2495, 0.5, 0.2516], ["Al", "2g", 0, 0.5, 0.7554]], "relaxed_in": "r²SCAN", "starting_structure": "a calculated one from the Open Quantum Materials Database"}, "ground_state": {"method": "r²SCAN", "program": "dft", "energy_above_hull_meV_per_atom": 0, "magnetic_order": "none"}, "notes_on_the_results": {"notes": ["By Löwdin's projections, Al's p orbital along the axis of Vzz holds 0.82 electrons, and the two across it 0.82 each on average. These counts move charge from anions to cations, so they compare only between sites with like neighbours, and to about 0.03 electron. In our tests an imbalance of under 0.2 electron followed the gradient poorly.", "At V, Mo1 and Mo2, a coarser mesh of k-points may change the gradient by up to a quarter, or by 0.04 × 10²¹ V/m² where it is small.", "Where the asymmetry is near 1, Vzz's sign and axis say little."]}, "run_times": {"this_property": ["r²SCAN single point with electric field gradients (8 atoms, 3,380 k-points): 18 s on 16 vCPUs (AMD EPYC).", "r²SCAN single point with electric field gradients (8 atoms, 1,458 k-points): 32 s on 4 vCPUs (AMD EPYC).", "r²SCAN single point (8 atoms, 686 k-points): 21 s on 4 vCPUs (AMD EPYC).", "Together these used 8.3 vCPU-minutes."]}}